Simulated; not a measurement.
{"formula": "CdO", "space_group": "P6_3mc", "property": "Pockels effect", "method": {"name": "r²SCAN perturbation theory for χ⁽²⁾, the Raman tensors, the Born charges and the vibrations at Γ, in a clamped cell at 0 K and at low optical frequency", "program": "The DFT code, with our own scripts for combining those by Veithen, Gonze and Ghosez's formula", "known_error": "The error of these figures isn't known, since our tests against measurement counted no such run."}, "notes": ["The remaining notes are on the crystal's structure and ground state.", "The gap of an oxide of Zn, Cd, In or tetravalent Sn in r²SCAN is often half the real one."], "caution": "Some of these results are doubtful; see the notes after them.", "values": {"largest_r_pm_per_V": null, "largest_n3r_pm_per_V": null, "largest_n3r_over_the_permittivity_along_the_field_pm_per_V": null}, "structure": {"cell": {"a": 3.608, "c": 11.568}, "sites": [["Cd", "2a", 0, 0, 0], ["Cd", "2b", "1/3", "2/3", 0.2503], ["O", "2a", 0, 0, 0.1909], ["O", "2b", "1/3", "2/3", 0.4404]], "relaxed_in": "r²SCAN", "starting_structure": "a calculated one from the Alexandria database"}, "ground_state": {"method": "r²SCAN", "program": "dft", "energy_above_hull_meV_per_atom": 87, "magnetic_order": "none"}, "notes_on_the_results": {"notes": ["This run failed a check, so its figures are only in these notes, as calculated, and aren't given as values. In r²SCAN the gap is only 0.10 eV, under our limit of 0.3 eV, below which a response of third order may be far off. In r²SCAN the least direct gap is only 0.10 eV, under our limit of 0.7 eV, below which a response of third order depends strongly on the gap, and may not be converged. In r²SCAN the least direct gap is only 0.10 eV, under our limit of 0.3 eV, below which the response to a field may not be converged.", "The electrons' response keeps r²SCAN's own gap, which is about 0.1 eV on its k-mesh, though a mesh can miss the band edges. The cell is clamped, as above its acoustic resonances, so the part that a piezoelectric strain adds is left out.", "r in pm/V, with its electrons' and its ions' parts in brackets, and x along a and z along c: r₅₁ = −57.8 (−61.6, +3.82), r₁₃ = −50.0 (−53.4, +3.41), r₃₃ = −32.6 (−18.1, −14.5), and symmetry gives the rest.", "The largest coefficient for any polarisation of the light and direction of the field is 71.3 pm/V, for light polarised at θ = 48° from z, at any φ, and a field at θ = 54° and at the light's φ. The clamped permittivity along that field is 14.7.", "Of that coefficient, taken as positive, the electrons give +71.7 pm/V and the ions −0.36. The ions' largest parts come from the vibrations at 345 cm⁻¹ (−3.02 pm/V, with its kinetic energy 88% on O and 12% on Cd) and 328 cm⁻¹ (+2.69 pm/V, with 88% on O and 12% on Cd).", "The electrons' refractive index n at low frequency is 3.126 for light polarised across c and 2.912 along it. A field E changes the refractive index n by −n³rE/2.", "The product n³r reaches 1991 pm/V, for about the same light and field as r.", "The ratio of n³r to the clamped permittivity along the field reaches 136 pm/V, for about the same light and field as r.", "The remaining notes are on the crystal's structure and ground state.", "The crystal lies 87 meV per atom above another structure of this formula, a measured one (COD 9006671) in space group Fm-3m."]}, "run_times": {"this_property": ["r²SCAN DFPT Raman tensors and χ⁽²⁾ with their ground state (8 atoms, 98 k-points, 2,400-point k-mesh for the density and further k-points of its own for the field's response): 18 min on 16 vCPUs (Intel Xeon).", "r²SCAN DFPT Γ-point phonons, permittivity and Born charges with their ground state (8 atoms, 400 k-points, 2,904-point k-mesh for the density and further k-points of its own for the field's response): 67 s on 16 vCPUs (AMD EPYC).", "Together these used 5.1 vCPU-hours."]}}